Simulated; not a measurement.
{"formula": "Bi3(TeO6)(BO3)", "space_group": "P6_3", "property": "surface energy and band edges", "of": {"face": "(1 1 -2 0)", "termination": "Bi, with Bi at 0.18 Å and 2 O at 0.29 Å beneath it as cut"}, "method": {"name": "r²SCAN on a slab, with HSE06 for the band edges that are marked so", "program": "dft", "known_error": "In our tests on ten faces, ionisation energies were on average 0.4 eV off in HSE06 and 0.8 in r²SCAN, and up to 1.1 and 1.7 too low (MgO), and seven faces' affinities 0.3 and 0.4 eV off on average, and up to 0.9 and 1.2; the surface energy is untested."}, "notes": ["The cut breaks 13.4 Bi–O (2.23 to 2.50 Å) bonds per nm², for the two new faces together.", "The slab is bare and stoichiometric. A learned potential (PET-OMat) chose its cut and starting positions, from which r²SCAN relaxed it, with its middle held. A reconstruction may have been missed.", "The remaining notes are on the crystal's structure and ground state.", "With spin–orbit coupling a gap in r²SCAN is usually too narrow, so it needn't be nearer the real one than the gap without."], "structure": {"cell": {"a": 8.798, "c": 5.87}, "sites": [["Bi", "6c", 0.0491, 0.3466, 0], ["B", "2a", 0, 0, 0.1851], ["Te", "2b", "1/3", "2/3", 0.5275], ["O", "6c", 0.079, 0.1799, 0.6798], ["O", "6c", 0.1249, 0.5842, 0.7161], ["O", "6c", 0.2141, 0.7538, 0.3395]], "relaxed_in": "r²SCAN", "starting_structure": "a measured one from the Crystallography Open Database", "slab": {"atoms": 140, "thickness_A": 22.0, "surface_cell": {"a": 5.87, "b": 15.24, "gamma": 90.0}}}, "values": {"surface_energy_J_per_m2": 0.68, "ionisation_energy_eV": 6.31, "electron_affinity_eV": 2.98, "ionisation_energy_hse06_eV": 6.78, "electron_affinity_hse06_eV": 2.76, "gap_at_face_eV": 3.33, "tensile_surface_stress_averaged_over_directions_N_per_m": 1.5, "outer_atoms_move_out_from_slab_middle_A": {"Bi": -0.23}}, "ground_state": {"method": "r²SCAN", "program": "dft", "energy_above_hull_meV_per_atom": 0, "magnetic_order": "none"}, "notes_on_the_results": {"notes": ["The values leave out spin–orbit coupling, which takes the crystal's gap from 3.33 to 2.88 eV, and can move both band edges.", "The remaining notes are on the crystal's structure and ground state.", "Without spin–orbit coupling, a wide gap in r²SCAN of an oxide of Bi is typically within about 10% of the measured edge of absorption."]}, "run_times": {"this_property": ["The learned potential PET-OMat, first guess at the structure, which DFT may not use (28 atoms): 12 s on 4 vCPUs (AMD EPYC).", "The learned potential PET-OMat, screening and relaxations of candidate slabs, 6 runs: from 3.0 min (at most 128 atoms, 1 face) to 9.8 min (at most 128 atoms, 11 faces) on 16 vCPUs, summing to 28 min.", "r²SCAN single point, 21 runs: from 8 s (56 atoms, 6 k-points, cell with vacuum) to 21 min (140 atoms, 42 k-points, cell with vacuum) on 16 vCPUs, summing to 58 min.", "r²SCAN single point, 4 runs (28 atoms): from 13 s (45 k-points) to 27 s (48 k-points) on 4 vCPUs (AMD EPYC), summing to 79 s.", "r²SCAN relaxation in a fixed cell, 6 runs (6 k-points, cell with vacuum): from 22 s (56 atoms, 9 steps) to 1.9 min (140 atoms, 9 steps) on 16 vCPUs, summing to 5.4 min.", "r²SCAN single point with band energies, 3 runs (cell with vacuum): from 1.8 min (84 atoms, 12 k-points, bands at 22 k-points) to 7.2 min (140 atoms, 8 k-points, bands at 18 k-points) on 16 vCPUs, summing to 11 min.", "r²SCAN single point with band energies (28 atoms, 36 k-points, bands at 1 k-point): 24 s on 4 vCPUs (Intel Xeon).", "HSE06 single point with band energies (28 atoms, 36 k-points, bands at 4 k-points): 70 s on 16 vCPUs (AMD EPYC).", "HSE06 single point, 3 runs (cell with vacuum): from 80 s (56 atoms, 6 k-points) to 3.0 min (84 atoms, 3 k-points) on 16 vCPUs, summing to 6.2 min.", "Together these used 29 vCPU-hours.", "These runs were for 7 cuts of its faces together."]}}